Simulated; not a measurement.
{"formula": "Ba2CaCrO6", "space_group": "Fm-3m", "property": "effective masses", "method": {"name": "r²SCAN without spin–orbit coupling or phonons, as the bare bands' conductivity masses, averaged over each edge's carriers at 300 K", "program": "The DFT code and BoltzTraP2 26.3.1", "known_error": "We have no test on the edges of a gap that may lie between d levels, whose masses depend strongly on the functional."}, "notes": ["The distance to the next band is the least at one k-point, among the states within 0.1 eV of the edge."], "caution": "Some of these results are doubtful; see the notes after them.", "structure": {"cell": {"a": 8.208}, "sites": [["Ba", "8c", 0.25, 0.25, 0.25], ["Ca", "4a", 0, 0, 0], ["Cr", "4b", 0.5, 0.5, 0.5], ["O", "24e", 0.2768, 0, 0]], "relaxed_in": "r²SCAN", "starting_structure": "a calculated one from the Open Quantum Materials Database"}, "values": {"electron_mass_mₑ": 1.2, "electron_density_of_states_mass_mₑ": 2.5, "effective_density_of_conduction_states_at_300_K_per_cm3": 9.9e+19, "conduction_bottom_at": "X", "distance_to_the_next_conduction_band_eV": 0.59, "hole_mass_mₑ": 2.5, "hole_density_of_states_mass_mₑ": 8.0, "effective_density_of_valence_states_at_300_K_per_cm3": 5.7e+20, "valence_top_at": "Γ", "distance_to_the_next_valence_band_eV": 0.0}, "ground_state": {"method": "r²SCAN", "program": "dft", "energy_above_hull_meV_per_atom": 98, "magnetic_order": "none"}, "notes_on_the_results": {"notes": ["Three bands meet at the valence top, to within 5 meV.", "The gap of these bands, 0.72 eV, is well under HSE06's with spin–orbit coupling, 1.65, but HSE06 can overstate the gaps of such compounds, so either may be the nearer.", "The remaining notes are on the crystal's structure and ground state.", "At its size, the gap in r²SCAN is typically 20 to 40% too narrow, by our tests, and can be under half the real one."]}, "run_times": {"this_property": ["r²SCAN single point with band energies, 3 runs (10 atoms, 6×6×6 k-mesh): from 8 s (bands at 20 k-points) to 15 s (bands at 115 k-points) on 4 vCPUs (AMD EPYC), summing to 34 s.", "r²SCAN single point with band energies, 2 runs (10 atoms, 6×6×6 k-mesh, bands at 320 k-points): 8 to 9 s each on 16 vCPUs (AMD EPYC).", "BoltzTraP2, band interpolation and Boltzmann transport (10 atoms, 9 bands, 251 irreducible k-points): 9 s on 4 vCPUs (AMD EPYC).", "Together these used 7.4 vCPU-minutes."]}}